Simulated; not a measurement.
{"formula": "Ba2CuAu6Sn", "space_group": "C2/m", "property": "optical response and colour of a metal", "method": {"name": "r²SCAN", "program": "dft", "known_error": "In our tests on 21 metals, its reflectance near 633 nm missed the measured one by 4 percentage points in the median, but by 19 to 28 in copper, TiN and AuAl₂, and in an earlier test by 38 in VN."}, "notes": ["The spectrum is that of independent particles, without local fields or spin–orbit coupling. The free electrons' damping isn't calculated, but taken as 0.1 eV. The transitions between bands are smeared by 0.1 eV, and their lifetimes, which would smooth peaks and dips, are left out.", "A reflectance is a flat surface's at normal incidence, and the colour is that of its mirror reflection in daylight. They and ε are means over polarisations. The film is free-standing and has that mean ε, and the sunlight is AM1.5G. The sphere is far smaller than the wavelength, and a value for a range is a mean over photon energy.", "r²SCAN puts the filled d bands of Au too high, so any transitions from them begin too low, in a true metal by some tenths of an eV.", "The lowest plasmon is taken as the first energy at which ε₁ rises through zero with an ε₂ under 2, or under 5 if that zero is sharp."], "structure": {"cell": {"a": 12.391, "b": 6.428, "c": 8.22, "beta": 128.5}, "sites": [["Ba", "4i", 0.258, 0, 0.7043], ["Cu", "2a", 0, 0, 0], ["Au", "4i", 0.245, 0, 0.1267], ["Au", "8j", 0.0303, 0.2277, 0.7787], ["Sn", "2d", 0, 0.5, 0.5]], "relaxed_in": "r²SCAN", "starting_structure": "a calculated one from the Alexandria database"}, "values": {"unscreened_plasma_energy_of_free_electrons_eV": 3.63, "least_unscreened_plasma_energy_over_polarisations_eV": 2.62, "polarisation_of_plasmon_and_onset": "in the direction in which the crystal conducts best", "lowest_plasmon_eV": null, "interband_onset_eV": null, "reflectance_percent": {"450 nm": 48, "550 nm": 58, "633 nm": 58, "650 nm": 58}, "permittivity_at_633_nm": {"ε1": -5.5, "ε2": 16}, "interband_ε2": {"0.5 eV": 65, "0.75 eV": 39, "1 eV": 29, "1.25 eV": 24, "1.5 eV": 18, "2 eV": 15, "3 eV": 7.4, "5 eV": 4.7}, "plasmonic_quality_−ε1/ε2_at_633_nm": 0.34, "colour_CIELAB": {"L*": 80, "a*": -2, "b*": 8, "C*": 8}, "sunlight_absorbed_by_an_opaque_piece_percent": 40, "daylight_through_a_10_nm_film_percent": 33, "width_of_hyperbolic_range_eV": 0.0, "absorption_of_a_small_sphere_in_water_um2_per_um3": {"400 to 700 nm": 27, "700 to 1350 nm": 6.1}, "mean_interband_ε2_from_800_to_2500_nm": 33}, "ground_state": {"method": "r²SCAN", "program": "dft", "energy_above_hull_meV_per_atom": 71, "magnetic_order": "none"}, "notes_on_the_results": {"notes": ["The free electrons' plasma energy is 3.63 eV (4.3 nearly perpendicular to the ab plane, 3.7 along b and 2.6 at 8° from a). The plasmon is given for light polarised in the direction in which the crystal conducts best. That polarisation's ε₁ first rises through zero at 6.46 eV, but with an ε₂ of 3.1 that is too damped to count as a plasmon. With such a loss a zero counts only if its width is under a fifth of its energy, and this one's width is 5.30 eV. That polarisation has no plasmon up to 20 eV.", "For light polarised in the direction in which the crystal conducts best, the ε₂ of the transitions between bands is already over 1 at 0.3 eV, the lowest energy that is looked at, so no onset is given.", "At 633 nm, by axis, ε is −7.7 + 21i along b, −7.1 + 12i at 24° from c and −1.7 + 15i at 15° from a. Depending on the polarisation, the reflectance runs from 51 to 62%, a contrast of 11 points.", "The absorption of a small sphere of it in water has no strong, clear peak between 0.5 and 5 eV, but rises to 79 μm² per μm³ by 5 eV. The sphere's plasmon needs ε₁ near −3.5 and a small ε₂.", "From 3.84 eV to 7.32 eV, ε₁ is negative for one polarisation and positive for another, and that is the widest of several such stretches. But to count as hyperbolic it has to be larger in size than ε₂ in both, and no such range is 0.05 eV wide. Within that stretch it comes nearest at 4.88 eV, where ε is −1.2 + 5.2i along b and 1.0 + 4.4i at 21° from c."]}, "run_times": {"this_property": ["r²SCAN single point with independent-particle optics (10 atoms, 288 k-points, 144-point k-mesh for the optics, 166 bands, k·p interpolation between the k-points): 71 s on 16 vCPUs (Intel Xeon)."]}}